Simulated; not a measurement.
{"material": "amorphous C₄₀Si₃₆N₂₄ at 2.122 g/cm³", "nominal_atomic_percent": {"C": 40.0, "N": 24.0, "Si": 36.0}, "how_its_cells_were_made": "Learned potentials (NEPs) cooled 6 melts of about 100 atoms (starting temperature 3500 to 4000 K) at 8 to 33 K/ps, at the stated density. Of several coolings of each, the amorphous one of lowest energy was annealed by the learned potential PET-MAD. The amorphous ones were 6 from NEP89. VASP, in r²SCAN+rVV10 without spin, then relaxed each glass's atoms at 0 K. Springs hindered gas molecules from forming while it was hot. The density is an input. So fast a quench leaves far more dangling bonds than a real film has, and the composition may really crystallise or unmix.", "cell": "Number 6 of 6. One cell's values scatter about the glass's.", "atoms_in_the_cell": {"C": 40, "N": 24, "Si": 36}, "structure": {"method": "A learned potential's quench, last relaxed in r²SCAN+rVV10 by our DFT code.", "cubic_cell_side_angstrom": 11.267, "positions_angstrom": {"C": [[4.03, 5.54, 2.72], [3.76, 5.55, 5.59], [8.63, 8.24, 3.08], [0.32, 9.17, 7.97], [0.36, 10.3, 10.43], [9.77, 5.61, 1.72], [3.97, 3.1, 7.07], [11.08, 8.16, 1.49], [3.41, 9.07, 6.02], [4.57, 5.97, 9.45], [3.49, 5.92, 10.25], [2.58, 5.96, 5.76], [3.75, 6.8, 2.8], [10.5, 3.02, 8.23], [5.01, 5.03, 5.31], [9.74, 4.59, 0.92], [8.96, 9.87, 8.93], [0.04, 0.83, 2.74], [2.05, 8.54, 9.46], [5.45, 9.36, 4.42], [7.35, 6.55, 9.64], [1.22, 6.25, 5.68], [10.21, 0.4, 6.78], [7.99, 2.21, 5.13], [6.64, 2.5, 0.0], [2.92, 8.37, 8.37], [2.51, 8.69, 7.0], [7.29, 5.36, 3.34], [0.85, 9.36, 9.26], [8.03, 4.23, 3.5], [3.36, 8.04, 2.83], [1.07, 8.41, 6.97], [0.97, 11.23, 2.21], [5.4, 2.48, 0.11], [6.7, 2.34, 5.86], [7.83, 7.23, 10.7], [6.69, 9.32, 4.6], [0.49, 7.31, 6.31], [9.64, 3.89, 7.95], [9.79, 3.48, 0.13]], "N": [[8.0, 9.06, 8.87], [9.33, 10.4, 1.12], [5.7, 10.92, 6.93], [5.68, 3.02, 3.14], [5.83, 8.04, 7.48], [2.7, 1.45, 10.62], [10.78, 3.7, 4.56], [2.72, 3.66, 1.11], [9.91, 6.22, 4.59], [3.76, 1.19, 2.11], [8.59, 6.65, 7.07], [4.14, 1.33, 5.02], [1.4, 3.77, 9.89], [8.31, 1.62, 2.08], [1.2, 1.94, 5.78], [1.06, 5.38, 2.9], [3.73, 3.05, 8.32], [6.73, 4.58, 7.72], [8.33, 7.9, 0.27], [1.4, 1.24, 8.5], [1.37, 6.13, 0.31], [9.36, 8.96, 5.97], [9.02, 10.96, 4.02], [2.87, 3.18, 3.9]], "Si": [[2.84, 11.0, 2.43], [5.2, 9.42, 6.46], [0.77, 9.62, 1.02], [11.09, 2.95, 10.17], [8.57, 9.37, 4.45], [9.08, 3.89, 4.96], [0.02, 2.02, 4.4], [9.87, 7.29, 6.01], [7.39, 2.53, 3.28], [9.35, 8.68, 1.52], [4.51, 7.48, 8.4], [5.73, 3.79, 6.47], [3.11, 8.96, 1.22], [0.17, 5.32, 4.39], [3.57, 9.32, 4.17], [2.42, 7.4, 10.89], [9.44, 0.3, 2.45], [2.25, 4.73, 11.07], [3.58, 2.17, 0.67], [1.06, 0.76, 10.18], [7.5, 7.63, 8.09], [10.02, 9.98, 7.31], [4.24, 2.14, 3.47], [5.51, 0.98, 6.03], [0.29, 6.41, 1.63], [8.48, 2.1, 0.37], [9.39, 0.92, 5.24], [0.28, 1.51, 7.23], [2.53, 4.43, 2.71], [8.79, 6.47, 3.21], [8.38, 4.91, 7.09], [2.83, 2.47, 5.52], [2.4, 2.47, 9.22], [6.25, 5.21, 9.23], [5.52, 4.79, 3.5], [9.62, 10.89, 10.68]]}}, "density": {"method": "It's an input.", "g_per_cm3": 2.12}, "pressure": {"method": "The static pressure at that density, in r²SCAN+rVV10 by our DFT code.", "known_error": "It was within 1.5 GPa of VASP's in 19 films. It depends on the quench, and isn't a prediction of a deposited film's stress.", "gpa": -5.7}, "thermal_conductivity": {"method": "Calculated by the harmonic theory of Allen and Feldman, in r²SCAN+rVV10 without spin, by our plane-wave PAW DFT code. That relaxed the cell's atoms again at its volume, to 0.003 eV/Å, and found its force constants by perturbation theory, at 500 eV and the k-point (¼, ¼, ¼). They were interpolated to 4×4×4 wavevectors. The long-ranged forces of the Born charges are left out in this cell, where the filled and empty levels at that k-point, which may be a defect's, lie within 0.5 eV, and the levels there are smeared by 0.05 eV. A mode's diffusivity sums its couplings to the others by the heat flux, and we gave that sum's delta function a Gaussian's standard deviation of 1.6 meV, which is four spacings of the lower half of the modes. The modes have Bose–Einstein statistics, and the structure is frozen at every temperature. Anharmonicity, the long free paths of sound waves, any electrons' heat and a film's interfaces are left out.", "known_error": "It failed its check, and can read far too low. For 17 films of silicon nitride, silicon and carbon at room temperature, it gave a median 0.7 of the measured value, and 0.4 to 1.0 for eight in ten. It told them apart no better than one constant does. Hydrogenated silicon came out at a third of the measured value, and a bulk diamond-like carbon at under a tenth. Three carbon films read 0.8 to 1.5 at room temperature, and 0.4 to 0.9 at 100 K.", "cautions": ["Some of these results are doubtful; see the notes after them."], "at_300_k_w_per_m_k": 0.967, "along_x_y_and_z_at_300_k_w_per_m_k": [1.15, 0.878, 0.871], "by_temperature_w_per_m_k": {"100 K": 0.423, "150 K": 0.644, "200 K": 0.795, "250 K": 0.897, "300 K": 0.967, "400 K": 1.05, "500 K": 1.1, "600 K": 1.13}, "notes_on_the_results": {"cautions": ["In this cell, halving or doubling the Gaussian changes the value at 100 K by 13%."]}}, "notes_on_the_results": {"remarks": ["The cells that count have small voids, as 3% of their volume lies over 2.5 Å from any atom."]}, "run_times": ["r²SCAN+rVV10 relaxation, perturbation theory and Allen–Feldman sums in our DFT code (100 atoms): 419 s on 16 vCPUs (AMD EPYC)."]}